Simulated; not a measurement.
{"formula": "TeSe2", "space_group": "C2/m", "property": "effective masses", "method": {"name": "r²SCAN+rVV10 without spin–orbit coupling or phonons, as the bare bands' conductivity masses, averaged over each edge's carriers at 300 K", "program": "The DFT code and BoltzTraP2 26.3.1", "known_error": "In our tests against HSE06 with spin–orbit coupling, r²SCAN's mean masses were 8% off for the electrons of 12 semiconductors and 13% off for the holes of nine, which were mostly too light."}, "notes": ["The layers lie in the bc plane.", "A carrier's mass is the harmonic mean over directions.", "The distance to the next band is the least at one k-point, among the states within 0.1 eV of the edge.", "Coordinates of k are in the reciprocal axes of the conventional cell.", "The remaining notes are on the crystal's structure and ground state.", "Without spin–orbit coupling, a narrow gap in r²SCAN+rVV10 of a compound of Sb, Te, Hg or Tl can be too wide as well as too narrow."], "values": {"electron_mass_mₑ": 0.29, "electron_masses_by_direction_mₑ": {"along b": 0.21, "at 8° from c": 0.29, "at 8° from the normal to the bc plane": 0.45}, "electron_mass_within_layers_mₑ": 0.24, "electron_density_of_states_mass_mₑ": 0.47, "effective_density_of_conduction_states_at_300_K_per_cm3": 8.2e+18, "conduction_bottom_at": "near k = (0.64, 0, 0.31)", "distance_to_the_next_conduction_band_eV": 1.16, "hole_mass_mₑ": 0.35, "hole_masses_by_direction_mₑ": {"along b": 0.24, "at 11° from the normal to the ab plane": 0.36, "at 11° from a": 0.61}, "hole_mass_within_layers_mₑ": 0.3, "hole_density_of_states_mass_mₑ": 1.4, "effective_density_of_valence_states_at_300_K_per_cm3": 4.1e+19, "valence_top_at": "near k = (0.85, 0.17, −0.27)", "distance_to_the_next_valence_band_eV": 1.07}, "structure": {"cell": {"a": 10.18, "b": 3.925, "c": 5.105, "beta": 109.18}, "sites": [["Te", "2a", 0, 0, 0], ["Se", "4i", 0.4044, 0, 0.5841]], "relaxed_in": "r²SCAN+rVV10", "starting_structure": "a calculated one from the Alexandria database"}, "ground_state": {"method": "r²SCAN+rVV10", "program": "dft", "energy_above_hull_meV_per_atom": 58, "magnetic_order": "none"}, "notes_on_the_results": {"notes": ["The remaining notes are on the crystal's structure and ground state.", "The crystal lies 58 meV per atom above another structure of this formula, one from the Materials Project in space group C2, whose strongest bonds, judged by their lengths, form chains."]}, "run_times": {"this_property": ["r²SCAN+rVV10 single point with band energies, 6 runs (3 atoms, 240 k-points): from 6 s (bands at 2 k-points) to 14 s (bands at 320 k-points) on 4 vCPUs (AMD EPYC), summing to 68 s.", "BoltzTraP2, band interpolation and Boltzmann transport (3 atoms, 3 bands, 646 irreducible k-points): 14 s on 4 vCPUs (AMD EPYC).", "Together these used 5.5 vCPU-minutes."]}}